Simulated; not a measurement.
{"what": "The least recoil energy that knocks SiH off a surface, as in sputtering and in the ion step of plasma atomic layer etching", "surface": "Si(111), with one H on each top Si atom", "kick": "It's given to the group SiH, led by its Si, 50° from the outward normal, towards one azimuth that was drawn at random from those with no atom straight ahead.", "series": "Other records change the material, its ending, the modifier, its coverage, the kicked atoms or the angle.", "method": "Born–Oppenheimer molecular dynamics in plane-wave PAW DFT, with r²SCAN in VASP, a cutoff of 400 eV and no dipole correction. It has a shifted 2×2 mesh, Gaussian smearing of 0.08 eV, whose free energy it follows, and the PAW files H and Si.", "search": "The kicked atoms are given one common velocity, and the rest start still, at 0 K. Velocity Verlet moves them on VASP's forces, with no thermostat and a time step that keeps each move under about 0.1 Å. As bonds stretch, the electrons are solved again from spin-polarised starts, and a lower state is taken. A trial near the threshold then goes back to about where that state became the lower. The energy that it still gains is added to the outward motion of the kicked atoms and their ligands. A trial ends once the leading atom has turned back, or has come clear, with whatever it carries, by 2.5 Å more than the covalent radii's sum and at least 4 Å, or by 0.8 Å less once it's over the whole slab and pulled by under 0.2 eV/Å. One that does neither in 1.6 ps or 700 steps, or that nears the slab's next image, counts as not leaving. One that is clear counts as leaving if it has energy to spare. That is its kinetic energy along the normal, less the binding that remains and the numerical drift of the total energy, of which a hot molecule, or one with atoms that weren't kicked, is charged only its rise's share. The binding comes from the slab and the fragment calculated apart, each neutral and as it stands. Kicks are tried until one that takes it off and one that doesn't lie within 6%. That assumes that a stronger kick never does less, which can fail where the atom runs into others or can take them with it. Where that seemed likely, a weaker kick was tried too.", "limits": "This is one site and one direction, and counts only the first flight. What leaves is taken to be neutral, and the electrons stay in their lowest state that was found. Their total spin is free to change, which a real flight may be too quick for, and would then cost more. There are no vibrations, which would spread the threshold, and no spin–orbit coupling, which would lower it for a heavy open-shell atom. It isn't the ion energy at which sputtering begins, since an ion passes on only part of its energy, and that has to be turned outwards.", "check_against_measurements": "Three thresholds in r²SCAN were checked against electron-beam damage. A threshold's largest part is the energy to free an atom, which was checked by 24 elements' cohesive energies, without zero-point or spin–orbit terms. In r²SCAN those are a mean of 0.36 eV (6%) off, and the differences between elements 0.51 eV (25%), of which 94% have the right sign. The three thresholds meet the marks that were set beforehand, but those differences miss theirs, of 20%, so a comparison between elemental solids is rough. Si's own cohesive energy is 4.67 eV, 0.2% over its sublimation enthalpy at 298 K (CODATA, 1989). Its bonds to other elements weren't checked.", "slab": "H₁₈Si₅₄, over 115 Å². The slab was cut from the bulk crystal, with 3 bilayers and an H-capped back. The lowest bilayer and its H are held. Its lattice is r²SCAN+rVV10's, from our DFT code. Its free atoms were relaxed in r²SCAN in VASP, to a largest force of 0.03 eV/Å.", "threshold_in_r²SCAN": {"eV": 10.0, "between_eV": [9.763, 10.3], "found": "as the middle of those two kicks, to within 2.7%", "the_Si_leaves_just_above_it_as": "SiH", "ratio_to_the_frozen_removal_energy": 1.44, "note": "After a kick of 9.763 eV, SiH turns back, with any bonds to the slab stretched far or broken. It then still has 1.2 eV of sideways motion, and wasn't followed further, so it might bounce off, and a kick under this threshold remove it in the end."}, "the_kicked_atoms": {"about": "In r²SCAN, before the kick. Bonds are judged by distance, up to 1.25 times the covalent radii's sum, but none is counted between a compound's cations, and only one for an H on a non-metal. Bader's charges scatter by about 0.1 e between like atoms, and divide a bond between the host's own atoms unreliably.", "kicked_mass_Da": 29.1, "depth_of_the_Si_under_the_highest_atom_Å": 1.5, "bonds_to_the_rest_Å": {"Si–Si": [2.35, 2.35, 2.35]}, "bonds_within_the_group_Å": {"Si–H": [1.5]}, "in_the_way": "Going straight, a kicked Si would pass 1.34 Å from H 69. They're 4.12 Å apart at rest, and their covalent radii sum to 1.42.", "Bader_charges_e": {"the_kicked_Si": 0.66, "the_whole_group": 0.05, "mean_of_the_atoms_that_hold_it": {"Si": -0.03}}, "the_slab's_gap_on_these_k_points_eV": 1.46}, "frozen_removal_energy": {"about": "The energy to take the kicked atoms far away with every atom frozen, theirs and the slab's, as single points on the r²SCAN structure. The slab and the free atoms are each neutral, and each the lowest that a few starting spins led to. The other methods start from r²SCAN's electronic states, and only rVV10 has long-range dispersion. Nothing relaxes, so it's more than a desorption energy.", "eV": {"r²SCAN": 6.95, "r²SCAN+rVV10": 7.11, "PBEsol": 6.85, "RPBE": 6.1, "HSE06": 7.1}, "the_methods": "agree that it costs energy", "spread_eV": 1.01, "spread_%_of_r²SCAN's": 14.5, "moments_in_r²SCAN_μB": {"free SiH": 1, "the slab that is left": 0.0}, "note": "A level of the slab's is partly filled, by the smearing or at only some k-points, so its moment isn't an isolated vacancy's."}, "trials_in_r²SCAN": [{"kick_eV": 9.763, "outcome": "the Si turned back, while still moving fast sideways", "after_fs": 323, "steps_calculated": 232, "highest_rise_of_the_group's_centre_Å": 3.98, "gained_by_changes_of_spin_state_eV": 0.01, "drift_of_the_total_energy_%_of_the_kick": 0.8}, {"kick_eV": 10.3, "outcome": "SiH leaves", "after_fs": 250, "steps_calculated": 190, "highest_rise_of_the_group's_centre_Å": 4.76, "kinetic_energy_along_the_normal_eV": 0.06, "binding_that_remains_eV": 0.03, "spare_eV": 0.02, "gained_by_changes_of_spin_state_eV": 0.04, "drift_of_the_total_energy_%_of_the_kick": 0.2}, {"kick_eV": 13.53, "outcome": "SiH leaves", "after_fs": 114, "steps_calculated": 135, "highest_rise_of_the_group's_centre_Å": 4.36, "kinetic_energy_along_the_normal_eV": 1.07, "binding_that_remains_eV": 0.06, "spare_eV": 1.02, "gained_by_changes_of_spin_state_eV": 0.01, "drift_of_the_total_energy_%_of_the_kick": -0.2}, {"kick_eV": 15.6, "outcome": "SiH leaves", "after_fs": 95, "steps_calculated": 127, "highest_rise_of_the_group's_centre_Å": 4.31, "kinetic_energy_along_the_normal_eV": 1.59, "binding_that_remains_eV": 0.03, "spare_eV": 1.56, "gained_by_changes_of_spin_state_eV": 0.01, "drift_of_the_total_energy_%_of_the_kick": -0.1}], "the_slowest_flight_that_left": {"about": "In r²SCAN, after the kick of 10.3 eV. The rise, the kinetic energy and the pull are along the normal, for the centre of mass of the kicked atoms with any ligands that hung on them, less any that have broken away. Their moment is that within the PAW spheres, which hold only part of it.", "columns": ["fs", "rise_Å", "kinetic_energy_eV", "the_cell's_potential_energy_eV", "pull_back_eV_per_Å", "moment_μB"], "rows": [[9.97, 0.52, 3.72, 2.05, 1.57, 0.0], [21.55, 1.05, 2.54, 4.52, 2.75, 0.0], [34.84, 1.52, 1.46, 5.49, 1.72, 0.0], [53.13, 2.02, 0.95, 6.0, 0.38, 0.0], [72.89, 2.51, 0.97, 6.57, -0.57, 0.19], [92.88, 3.01, 0.8, 6.93, 0.55, 0.17], [117.46, 3.51, 0.43, 7.29, 1.06, 0.2], [156.97, 4.01, 0.17, 7.49, 0.12, 0.28], [212.06, 4.5, 0.08, 7.59, 0.14, 0.28]], "hardest_pull_eV_per_Å": 2.75, "at_a_rise_of_Å": 1.05, "as_SiH_comes_clear": {"angle_from_the_normal_deg": 79, "kinetic_energy_of_its_sideways_motion_eV": 1.73, "kinetic_energy_of_its_rotation_and_vibration_eV": 0.01, "kinetic_energy_of_the_slab_eV": 1.05, "largest_move_of_an_atom_of_the_slab_Å": 0.57}}, "tests_of_the_method": {"The frozen removal energy in r²SCAN on a Γ-centred 3×3 mesh": {"eV": 6.95, "difference_eV": 0.0, "difference_%": -0.1}}, "structure": {"about": "In Å, with atoms counted from 0.", "cell": [[11.531, 0.0, 0.0], [-5.766, 9.986, 0.0], [0.0, 0.0, 24.0]], "symbols": ["Si", "Si", "Si", "Si", "Si", "Si", "Si", "Si", "Si", "Si", "Si", "Si", "Si", "Si", "Si", "Si", "Si", "Si", "Si", "Si", "Si", "Si", "Si", "Si", "Si", "Si", "Si", "Si", "Si", "Si", "Si", "Si", "Si", "Si", "Si", "Si", "Si", "Si", "Si", "Si", "Si", "Si", "Si", "Si", "Si", "Si", "Si", "Si", "Si", "Si", "Si", "Si", "Si", "Si", "H", "H", "H", "H", "H", "H", "H", "H", "H", "H", "H", "H", "H", "H", "H", "H", "H", "H"], "positions": [[1.922, 7.767, 3.496], [5.766, 1.11, 3.496], [3.844, 4.438, 3.496], [5.766, 7.767, 3.496], [9.609, 1.11, 3.496], [7.687, 4.438, 3.496], [-1.922, 7.767, 3.496], [1.922, 1.11, 3.496], [0.0, 4.438, 3.496], [0.0, 6.658, 4.28], [3.844, 0.0, 4.28], [1.922, 3.329, 4.28], [3.844, 6.658, 4.28], [7.687, 0.0, 4.28], [5.766, 3.329, 4.28], [-3.844, 6.658, 4.28], [0.0, 0.0, 4.28], [-1.922, 3.329, 4.28], [3.843, 6.658, 6.629], [7.687, 0.0, 6.629], [5.765, 3.329, 6.629], [-3.844, 6.657, 6.629], [-5.766, 9.986, 6.629], [-1.922, 3.329, 6.629], [0.0, 6.657, 6.629], [3.844, 0.0, 6.629], [1.922, 3.329, 6.629], [1.922, 5.548, 7.415], [0.0, 8.876, 7.415], [3.844, 2.219, 7.416], [5.765, 5.548, 7.415], [3.843, 8.877, 7.416], [7.687, 2.219, 7.415], [-1.922, 5.548, 7.416], [-3.844, 8.877, 7.415], [0.0, 2.219, 7.415], [5.765, 5.548, 9.766], [3.844, 8.877, 9.767], [7.687, 2.219, 9.766], [-1.922, 5.548, 9.767], [-3.844, 8.877, 9.766], [0.0, 2.219, 9.766], [1.922, 5.548, 9.767], [0.0, 8.876, 9.766], [3.844, 2.219, 9.767], [3.844, 4.438, 10.528], [1.922, 7.767, 10.528], [5.765, 1.109, 10.528], [7.686, 4.438, 10.528], [5.765, 7.767, 10.528], [9.609, 1.11, 10.528], [0.0, 4.438, 10.528], [-1.922, 7.767, 10.528], [1.921, 1.11, 10.528], [1.922, 7.767, 2.0], [5.766, 1.11, 2.0], [3.844, 4.438, 2.0], [5.766, 7.767, 2.0], [9.609, 1.11, 2.0], [7.687, 4.438, 2.0], [-1.922, 7.767, 2.0], [1.922, 1.11, 2.0], [0.0, 4.438, 2.0], [3.844, 4.439, 12.024], [1.921, 7.767, 12.024], [5.766, 1.108, 12.023], [7.685, 4.438, 12.023], [5.766, 7.766, 12.023], [9.609, 1.11, 12.024], [0.0, 4.437, 12.024], [-1.922, 7.768, 12.024], [1.921, 1.11, 12.024]], "held_atoms": [0, 1, 2, 3, 4, 5, 6, 7, 8, 9, 10, 11, 12, 13, 14, 15, 16, 17, 54, 55, 56, 57, 58, 59, 60, 61, 62], "kicked_atoms": [45, 63], "direction_of_the_kick": [-0.765, 0.045, 0.643], "moves_of_over_0.2_Å_by_the_end_of_the_trial_at_10.3_eV": {"Si 44": [-0.01, 0.21, -0.03], "Si 45": [-9.37, -0.44, 4.84], "Si 52": [-0.16, 0.11, 0.06], "H 63": [-9.51, 0.91, 2.61], "H 64": [-0.13, -0.19, -0.04], "H 69": [-0.45, 0.3, -0.16], "H 70": [-0.18, 0.21, 0.05]}}, "run_times": ["r²SCAN relaxation in VASP (72 atoms): 165 s on 32 vCPUs (AMD EPYC).", "single point in VASP (r²SCAN), 7 runs (70 to 72 atoms): 54 to 423 s each on 32 vCPUs (AMD EPYC, Intel Xeon).", "single points of a free atom or molecule in VASP, in several spin states (r²SCAN), 4 runs (2 atoms): 31 to 58 s each on 16 vCPUs (AMD EPYC).", "a leg of a r²SCAN trajectory in VASP, 13 runs (72 atoms): 377 to 4,623 s each on 32 vCPUs (AMD EPYC, Intel Xeon).", "single points in VASP (r²SCAN, r²SCAN+rVV10, PBEsol, RPBE), 2 runs (70 to 72 atoms): 117 to 123 s each on 32 vCPUs (AMD EPYC).", "single points of a free atom or molecule in VASP, in several spin states (r²SCAN, r²SCAN+rVV10, PBEsol, RPBE) (2 atoms): 55 s on 16 vCPUs (AMD EPYC).", "r²SCAN single point in VASP, with Bader's charges by critic2 (72 atoms): 97 s on 32 vCPUs (AMD EPYC).", "single points in VASP (r²SCAN, HSE06), 2 runs (70 to 72 atoms): 644 to 662 s each on 32 vCPUs (AMD EPYC).", "single points of a free atom or molecule in VASP, in several spin states (r²SCAN, HSE06) (2 atoms): 51 s on 16 vCPUs (AMD EPYC)."]}